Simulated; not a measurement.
{"formula": "RbKFeBr4", "space_group": "P-1", "property": "magnetic ground state among collinear orders", "method": {"name": "r²SCAN+U+rVV10 (U = 2.5 eV on Fe)", "program": "dft", "known_error": "On oxides and halides with a U in our tests, it told rightly whether a magnet has a net moment or is an antiferromagnet in 158 of 184, missed measured ordered moments by 0.3 μB on average, and gave an order to 10 of 11 that really have none. Its competing phases and elements may have used any of our builds. Put on one zero, their energies agreed within 0.13 meV per atom in nine of ten, but about one magnetic run in fifty ended in another state."}, "notes": ["The moments are spins alone, and a site's is that within a sphere whose radius is about 0.4 of its atom's shortest bond.", "A label such as Br2 counts that element's sites, in the structure's order.", "In our tests on five chlorides and bromides, the gap in r²SCAN with a U was up to 1.5 eV too narrow.", "With a U, an order of the d orbitals can distort a crystal far more than it really does."], "caution": "Some of these results are doubtful; see the notes after them.", "values": {"magnetic_order": "antiferromagnetic", "kind_of_order_is_decided_in_this_method": true, "net_moment_μB_per_formula_unit": 0.0, "site_moments_μB": {"Fe": [3.53, -3.53], "Br2": [0.03, -0.03], "Br1": [0.03, -0.03], "Br3": [0.03, -0.03], "Br4": [0.03, -0.03]}, "list_of_orders": [{"order": "the ground state's order (spins opposed in none of the Fe–Fe pairs at 5.75 Å, all at 5.87 Å, half at 6.65 Å and none at 6.68 Å)", "energy_meV_per_magnetic_atom": -0.9}, {"order": "spins opposed in none of the Fe–Fe pairs at 5.75 Å, all at 5.87 Å, all at 6.65 Å and none at 6.68 Å", "energy_meV_per_magnetic_atom": -0.8}, {"order": "spins opposed in all of the Fe–Fe pairs at 5.75 Å, none at 5.87 Å, all at 6.65 Å and none at 6.68 Å", "energy_meV_per_magnetic_atom": -0.8}, {"order": "spins opposed in none of the Fe–Fe pairs at 5.75 Å, all at 5.87 Å, none at 6.65 Å and all at 6.68 Å", "energy_meV_per_magnetic_atom": -0.8}, {"order": "parallel spins", "energy_meV_per_magnetic_atom": 0}]}, "structure": {"cell": {"a": 7.242, "b": 7.413, "c": 9.331, "alpha": 89.51, "beta": 71.02, "gamma": 88.42}, "sites": [["Rb", "2i", 0.233, 0.2425, 0.0686], ["K", "2i", 0.2821, 0.2721, 0.5512], ["Fe", "2i", 0.2784, 0.7511, 0.3046], ["Br", "2i", 0.0896, 0.7554, 0.1302], ["Br", "2i", 0.0953, 0.7398, 0.5755], ["Br", "2i", 0.4882, 0.5073, 0.7634], ["Br", "2i", 0.4959, 0.9966, 0.7402]], "relaxed_in": "r²SCAN+U+rVV10 (U = 2.5 eV on Fe)", "starting_structure": "a calculated one from the Alexandria database"}, "ground_state": {"method": "r²SCAN+U+rVV10", "program": "dft", "energy_above_hull_meV_per_atom": 21}, "notes_on_the_results": {"notes": ["By their coarse meshes of k-points, the list's energies can be several meV off.", "The lowest orders that were compared lie within 1 meV per magnetic atom of each other, so in this method the crystal would order only below about 10 K, if at all, unless other pairs of spins couple more strongly.", "The crystal's relaxation began in space group P2_1/m with 14 atoms in the primitive cell, and didn't keep that symmetry.", "Spins are parallel out to 5.75 Å, and opposed in all of the Fe–Fe pairs at 5.87 Å and in half at 6.65 Å. The spins form (1 1 −1) layers 1.8 to 2.2 Å apart, two up and two down.", "This is the lowest state found from 17 collinear starts. The list's distances and energies, per Fe, are from rougher runs with fewer k-points, on the structure relaxed from parallel spins. With the full k-points, and relaxed only where that promised a gain, this state lies 0.8 meV per Fe below parallel spins. Relaxing this order promised next to no gain, so its structure is the one to which the parallel start relaxed. The list leaves out further states, from −0.8 up.", "The electrons with a U may settle in several states, and this is the lowest that a search found in this cell. The orbitals with a U have less symmetry than the starting structure, and the atoms were free to follow. A run that starts from free atoms' orbitals, with high parallel spins, ends instead in another insulating state. That lies 2 meV per atom above the lowest state that a search of the orbitals finds, with both on a starting guess that a learned potential had relaxed and DFT hadn't."]}}